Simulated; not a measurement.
{"formula": "FeTaO4", "space_group": "P2/c", "property": "surface energy and band edges", "of": {"face": "(0 0 1)", "termination": "2 O, with FeTa at 0.85 Å beneath it as cut"}, "method": {"name": "r²SCAN+U (U = 2.5 eV on Fe) on a slab, with HSE06 for the band edges that are marked so", "program": "dft", "known_error": "Magnets with a gap are untested, and on ten faces of other crystals ionisation energies were on average 0.8 eV too low in r²SCAN and 0.4 eV off in HSE06, and up to 1.7 and 1.1 too low. No slab in those tests had a U."}, "notes": ["The slab was started in the crystal's magnetic order, and no other was tried at the face.", "The band edges are the crystal's own, and leave out the face's states in the gap.", "The moments are sizes, for each element's outermost atoms, however deep those lie. Each is within a sphere whose radius is about 0.4 of its atom's shortest bond, so a change in that bond at the face changes the value by that alone.", "The cut breaks 7.6 Fe–O (2.02 Å) and 7.6 Ta–O (1.98 Å) bonds per nm², for the two new faces together.", "With a U, the d or f electrons at a face may have several states, and no other was sought.", "The slab is bare and stoichiometric. A learned potential (PET-OMat) chose its cut and starting positions, from which r²SCAN+U relaxed it, with its middle held. A reconstruction may have been missed.", "The values leave out spin–orbit coupling.", "The remaining notes are on the crystal's structure and ground state.", "In our tests on oxides, the gap in r²SCAN with a U missed measured ones by 0.5 eV on average, and was about as often too wide as too narrow.", "r²SCAN+U can choose the wrong magnetic order, or give one to a crystal that really has none."], "structure": {"cell": {"a": 4.654, "b": 5.629, "c": 5.013, "beta": 90.14}, "sites": [["Fe", "2e", 0, 0.165, 0.25], ["Ta", "2f", 0.5, 0.6782, 0.25], ["O", "4g", 0.2316, 0.1159, 0.9153], ["O", "4g", 0.2755, 0.3873, 0.4228]], "relaxed_in": "r²SCAN+U (U = 2.5 eV on Fe)", "starting_structure": "a calculated one from the Alexandria database", "slab": {"atoms": 96, "thickness_A": 20.1, "surface_cell": {"a": 5.63, "b": 9.31, "gamma": 90.0}}}, "values": {"surface_energy_J_per_m2": 1.54, "ionisation_energy_eV": 7.39, "electron_affinity_eV": 4.76, "ionisation_energy_hse06_eV": 8.09, "electron_affinity_hse06_eV": 4.45, "gap_at_face_eV": 2.26, "filled_surface_states_above_valence_top_eV": 0.38, "tensile_surface_stress_averaged_over_directions_N_per_m": 1.0, "outer_atoms_move_out_from_slab_middle_A": {"O": -0.06}, "moment_within_spheres_of_topmost_atoms_μB": {"Fe": 3.88}, "their_moment_within_spheres_in_the_crystal_μB": {"Fe": 4.02}}, "ground_state": {"method": "r²SCAN+U", "program": "dft", "energy_above_hull_meV_per_atom": 0, "magnetic_order": "antiferromagnetic"}, "run_times": {"this_property": ["The learned potential PET-OMat, first guess at the structure, which DFT may not use (24 atoms): 11 s on 4 vCPUs (AMD EPYC).", "The learned potential PET-OMat, screening and relaxations of candidate slabs, 4 runs: from 91 s (at most 96 atoms, 1 face) to 4.8 min (at most 96 atoms, 10 faces) on 16 vCPUs (AMD EPYC), summing to 13 min.", "r²SCAN+U relaxation in a fixed cell, 6 runs (spin-polarised, cell with vacuum): from 31 s (48 atoms, 8 k-points, 4 steps) to 2.4 min (120 atoms, 6 k-points, 6 steps) on 16 vCPUs (AMD EPYC), summing to 7.5 min.", "r²SCAN+U single point, 12 runs (spin-polarised): from 9 s (24 atoms, 60 k-points) to 1.7 min (96 atoms, 12 k-points, cell with vacuum) on 16 vCPUs (AMD EPYC), summing to 8.0 min.", "r²SCAN+U single point with band energies, 3 runs (spin-polarised, cell with vacuum): from 93 s (72 atoms, 12 k-points, bands at 22 k-points) to 3.5 min (120 atoms, 9 k-points, bands at 17 k-points) on 16 vCPUs (AMD EPYC), summing to 8.2 min.", "r²SCAN+U single point with band energies (24 atoms, 36 k-points, bands at 1 k-point, spin-polarised): 27 s on 4 vCPUs (AMD EPYC).", "HSE06 single point with band energies (24 atoms, 36 k-points, bands at 5 k-points, spin-polarised): 63 s on 16 vCPUs (AMD EPYC).", "HSE06 single point, 3 runs (spin-polarised, cell with vacuum): from 2.5 min (48 atoms, 6 k-points) to 5.2 min (72 atoms, 6 k-points) on 16 vCPUs (AMD EPYC), summing to 11 min.", "Together these used 13 vCPU-hours.", "These runs were for 3 cuts of its faces together."]}}